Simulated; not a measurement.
{"formula": "MgAu3Ge", "space_group": "P-1", "property": "Bader charges", "method": {"name": "r²SCAN, with Bader's analysis of the density", "program": "our DFT code", "known_error": "In our tests on over 100 crystals, our DFT code's and VASP's mean charges of an element differed by 0.01 e in the median, and by about 0.3 e at most, in perchlorates, where our DFT code's match a calculation with all the electrons."}, "notes": ["Sites are numbered by element in the order of the structure's list, and are given only where an element's atoms differ by 0.05 e or more.", "A Bader charge is not an oxidation state: in a salt it's usually smaller, and in an alloy it also counts how the atoms share the space.", "Our own script averages the atoms' charges, and gives any maximum of the density on a bond between two like atoms of a non-metal or metalloid to those atoms.", "Electrons between the atoms, as in an electride, count as an atom's unless the density has a maximum there.", "The values leave out spin–orbit coupling."], "structure": {"cell": {"a": 5.06, "b": 4.962, "c": 7.501, "alpha": 71.25, "beta": 86.84, "gamma": 88.35}, "sites": [["Mg", "2i", 0.2165, 0.3457, 0.2987], ["Au", "2i", 0.2523, 0.9367, 0.1064], ["Au", "2i", 0.2636, 0.5366, 0.8948], ["Au", "2i", 0.2968, 0.7465, 0.4974], ["Ge", "2i", 0.223, 0.1179, 0.7181]], "relaxed_in": "r²SCAN", "starting_structure": "a calculated one from the Alexandria database"}, "values": {"mean_charges_e": {"Mg": 1.64, "Au": -0.66, "Ge": 0.32}, "charges_of_unlike_sites_e": {"Au1": -0.52, "Au2": -0.63, "Au3": -0.82}, "mean_basin_volumes_Å3": {"Mg": 5.8, "Au": 22.3, "Ge": 16.3}}, "ground_state": {"method": "r²SCAN", "program": "our DFT code", "energy_above_hull_meV_per_atom": 130, "magnetic_order": "none"}, "run_times": {"this_property": ["Our DFT code, r²SCAN single point with Bader charges (10 atoms, 490 k-points): 27 s on 16 vCPUs (AMD EPYC)."]}}